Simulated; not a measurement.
{"formula": "FeCrO4F", "space_group": "C2/c", "property": "Bader charges", "method": {"name": "r²SCAN+U (U = 2.5 eV on Fe and 1 eV on Cr), with Bader's analysis of the density", "program": "our DFT code", "known_error": "In our tests on over 100 crystals, our DFT code's and VASP's mean charges of an element differed by 0.01 e in the median, and by about 0.3 e at most, in perchlorates, where our DFT code's match a calculation with all the electrons."}, "notes": ["A Bader charge is not an oxidation state: in a salt it's usually smaller, and in an alloy it also counts how the atoms share the space.", "Our own script averages the atoms' charges, and gives any maximum of the density on a bond between two like atoms of a non-metal or metalloid to those atoms.", "The remaining notes are on the crystal's structure and ground state.", "In our tests on oxides, the gap in r²SCAN with a U missed measured ones by 0.5 eV on average, and was about as often too wide as too narrow.", "r²SCAN+U can choose the wrong magnetic order, or give one to a crystal that really has none."], "values": {"mean_charges_e": {"Fe": 2.08, "Cr": 2.24, "O": -0.9, "F": -0.73}, "mean_basin_volumes_Å3": {"Fe": 7.4, "Cr": 7.1, "O": 15.8, "F": 14.7}}, "structure": {"cell": {"a": 7.65, "b": 7.434, "c": 7.507, "beta": 119.99}, "sites": [["Fe", "4a", 0, 0, 0], ["Cr", "4e", 0, 0.3853, 0.25], ["O", "8f", 0.0124, 0.2562, 0.4327], ["O", "8f", 0.2019, 0.4875, 0.8434], ["F", "4e", 0, 0.9299, 0.25]], "relaxed_in": "r²SCAN+U (U = 2.5 eV on Fe and 1 eV on Cr)", "starting_structure": "a calculated one from the Open Quantum Materials Database"}, "ground_state": {"method": "r²SCAN+U", "program": "our DFT code", "energy_above_hull_meV_per_atom": 0, "magnetic_order": "antiferromagnetic"}, "notes_on_the_results": {"notes": ["The remaining notes are on the crystal's structure and ground state.", "The crystal's relaxation began in space group P-1 with 14 atoms in the primitive cell, and ended within 0.03 Å of the higher symmetry of space group C2/c."]}, "run_times": {"this_property": ["Our DFT code, r²SCAN+U single point with Bader charges (28 atoms, 120 k-points, spin-polarised): 54 s on 16 vCPUs (AMD EPYC)."]}}